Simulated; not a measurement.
{"formula": "Na3AlP3O9N", "space_group": "P2_13", "property": "relaxed structure and formation energy", "method": {"name": "r²SCAN", "program": "dft", "known_error": "On oxides and halides in our tests, it missed measured formation enthalpies by 0.07 eV per atom and volumes by 1% on average. Its competing phases and elements may have used any of our builds. Put on one zero, their energies agreed within 0.13 meV per atom in nine of ten, but about one magnetic run in fifty ended in another state."}, "notes": ["A learned potential took the relaxation's first steps, and DFT finished it. No distortion of lower symmetry was looked for, except any that an order of spins or orbitals brings, so the crystal may be unstable against one.", "The hull is built from a list of measured and predicted phases of these elements, in the same method. Most of those were relaxed by a learned potential and then loosely by DFT, which in a few left the potential's cell as it was.", "A label such as Na1 counts that element's sites, in the structure's order.", "Our list of phases has no other structure of this formula, so none was compared.", "The gap in r²SCAN is typically 20 to 30% too narrow, by our tests."], "structure": {"cell": {"a": 9.279}, "sites": [["Na", "4a", 0.0102, 0.0102, 0.0102], ["Na", "4a", 0.3917, 0.3917, 0.3917], ["Na", "4a", 0.7992, 0.7992, 0.7992], ["Al", "4a", 0.5813, 0.5813, 0.5813], ["P", "12b", 0.0784, 0.2406, 0.3293], ["O", "12b", 0.0019, 0.1011, 0.3714], ["O", "12b", 0.0315, 0.8457, 0.2349], ["O", "12b", 0.0511, 0.8375, 0.8099], ["N", "4a", 0.1924, 0.1924, 0.1924]], "relaxed_in": "r²SCAN", "before_relaxation": {"source": "a measured one from the Crystallography Open Database", "space_group": "P2_13", "cell": {"a": 9.274}, "sites": [["Na", "4a", 0.0126, 0.0126, 0.0126], ["Na", "4a", 0.3914, 0.3914, 0.3914], ["Na", "4a", 0.7986, 0.7986, 0.7986], ["Al", "4a", 0.5818, 0.5818, 0.5818], ["P", "12b", 0.0782, 0.2395, 0.3286], ["O", "12b", 0.0024, 0.1, 0.3701], ["O", "12b", 0.0317, 0.8438, 0.2354], ["O", "12b", 0.0516, 0.8385, 0.8084], ["N", "4a", 0.1922, 0.1922, 0.1922]]}}, "values": {"formation_energy_eV_per_atom": -2.446, "energy_above_hull_meV_per_atom": 0, "cohesive_energy_eV_per_atom": 5.23, "band_gap_eV": 5.87, "gap_is_direct": false, "least_direct_gap_eV": 5.89, "density_g_per_cm3": 2.88, "volume_Å3_per_atom": 11.75, "magnetic_order": "none", "dimensions_of_bonding": 3, "is_polar": false, "nearest_neighbours_Å": {"P–O": 1.5, "P–N": 1.71, "Al–O": 1.89, "Na–O": 2.32}, "neighbours": {"Na1": "6 O (3 at 2.48 and 3 at 2.59 Å) and 1 N at 2.93 Å", "Na2": "6 O (3 at 2.32 and 3 at 2.42 Å)", "Na3": "9 O (3 at 2.37, 3 at 2.84 and 3 at 3.02 Å)", "Al": "6 O (3 at 1.89 and 3 at 1.90 Å) [AlO₆ octahedron]", "P": "3 O (1 at 1.50 and 2 at 1.53 Å) and 1 N at 1.71 Å", "O1": "1 P at 1.53 Å, 1 Al at 1.90 Å (P–O–Al 129°) and 2 Na at 2.42 and 3.02 Å", "O2": "1 P at 1.53 Å, 1 Al at 1.89 Å (P–O–Al 138°) and 2 Na at 2.59 and 2.84 Å", "O3": "1 P at 1.50 Å and 3 Na (1 at 2.32, 1 at 2.37 and 1 at 2.48 Å)", "N": "3 P at 1.71 Å and 1 Na at 2.93 Å"}, "shortest_distances_of_other_pairs_Å": {"Na–P": 3.03, "Na–Al": 3.05, "Na–Na": 3.39}, "lowest_mixture_of_other_formulas": [{"formula": "Na3Al3(PO4)4", "space_group": "C2/c", "share_of_atoms": 0.382, "formation_energy_eV_per_atom": -2.747, "structure_is_by_analogy": true}, {"formula": "Na4P2O7", "space_group": "P2_12_12_1", "share_of_atoms": 0.355, "formation_energy_eV_per_atom": -2.422, "structure_is_from": "the Materials Project"}, {"formula": "NaAlP2O7", "space_group": "P2_1/c", "share_of_atoms": 0.162, "formation_energy_eV_per_atom": -2.685, "structure_is_from": "the Materials Project"}, {"formula": "NaP4N7", "space_group": "C2/c", "share_of_atoms": 0.101, "formation_energy_eV_per_atom": -0.61, "structure_is_from": "the Materials Project"}], "energy_above_that_mixture_meV_per_atom": -39}, "measured": ["Measured at 293 K: a = 9.274 Å (Conanec et al., European Journal of Solid State and Inorganic Chemistry 31, 13, 1994; COD 4030614). The relaxed volume is 0.2% larger. In the measured cell, the relaxed fractional coordinates put every atom within 0.04 Å of its measured place.", "Measured: volume 11.73 Å³/atom (293 K, diffraction)."], "notes_on_the_results": {"notes": ["Through its 6 O and 1 N, Na1 shares a face with 1 Na, edges with 3 P, and corners with 6 Na, 3 Al and 3 P. Through its 6 O, Na2 shares a face with 1 Al, edges with 3 Na, and corners with 3 Na (Na–O–Na 112°) and 6 P. Through its 9 O, Na3 shares faces with 1 Na and 1 Al, edges with 3 Na and 3 P, and corners with 3 Na, 3 Al and 3 P. Through its 6 O, Al shares faces with 2 Na, and corners with 6 Na and 6 P. Through its 3 O and 1 N, P shares edges with 2 Na, and corners with 4 Na, 2 Al and 2 P (P–N–P 115°).", "The formation energy is relative to bcc Na, fcc Al, black P (measured enthalpies usually start from red P or else from white P, which lies higher), O₂ molecules and N₂ molecules.", "The relaxed crystal is itself among the listed phases, one from the Materials Project, and the Materials Project or the COD lists a sample in its space group.", "No moments survive from a start with parallel spins.", "The band gap is indirect, from X to Γ. The least direct gap lies at Γ."]}, "run_times": {"relaxation_and_ground_state": ["The learned potential PET-MAD, first guess at the structure, which DFT may not use (68 atoms): 22 s on 4 vCPUs (AMD EPYC).", "r²SCAN single point, 2 runs (68 atoms): 17 s (3×3×3 k-mesh, spin-polarised) and 17 s (54 k-points) on 16 vCPUs (AMD EPYC).", "r²SCAN relaxation (68 atoms, 3×3×3 k-mesh, 5 steps): 16 s on 16 vCPUs (AMD EPYC).", "r²SCAN single point with band energies, 2 runs (68 atoms, 3×3×3 k-mesh): 28 s (bands at 15 k-points) and 47 s (bands at 32 k-points) on 16 vCPUs (AMD EPYC).", "Together these used 35 vCPU-minutes."]}}